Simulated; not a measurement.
{"material": "LiIrB", "space_group": "Fddd (70)", "method": "Plane-wave PAW DFT in our DFT code, on a perfect, fully ordered crystal, which may really be disordered, or stable only at another pressure or temperature. The main method, r²SCAN, relaxed it at 0 K within its space group, and searched its primitive cell for a lower electronic or magnetic state. Its Fermi surface is in r²SCAN, PBEsol, LAK (the meta-GGA of Lebeda, Aschebrock and Kümmel), HSE06 and r²SCAN with spin–orbit coupling, all from that structure and any moments, with no further search. Spin–orbit coupling is left out unless it's named. The interpolated bands were cut into sheets at a row of energies, for a thermal mean at 295 K, and Chambers's formula was summed over the electrons' semiclassical orbits on them, without magnetic breakdown. Except in any section on phonons, the scattering isn't calculated. Every state is assumed to have either the same mean free path λ or the same relaxation time, whose size then cancels from the weak-field Hall coefficient.", "definitions": "The Hall tensor R is that of E = (R B) × J, and is negative for electrons. Its mean is a third of its trace. The Hall density is 1/|eR|, from that mean, and counts the carriers only for a single round pocket. ρλ is the resistivity times an equal path, and its mean is that of the mean conductivity. The Hall mobility is the size of the mean R over the mean resistivity, so in an anisotropic metal it mixes directions. It's left out where the anisotropy is extreme, or puts it above the mobility for every choice of axes. The ballistic conductance is per area of the named plane. x lies along a, y in the plane of a and b, and z at right angles to both.", "tests": "Our tests, as shares of a Hall tensor's largest component (or of 0.5e-10 m³/C, if that is more), for assumed scattering: in the main method, finer meshes and sheets moved about 4,000 metals' tensors at 0 K by a median 0.3%, about one in 100 by over 10%, and the worst by 56%. Our own sum over the triangles stands in for the orbits where the usual sheets failed, where ρλ differs over tenfold between directions, or where the tensors at 0 and 295 K lie very far apart. In PBEsol, VASP with BoltzTraP2 repeated 131 cells of up to 8 atoms within a median 2.5% for equal paths and 5% for equal times, though a tenth were over about 20% off, and the worst 73%. The finer settings moved the mean transverse magnetoresistance at 100 T nm by a median 0.3% of itself and up to 20%, where it's over 0.001%. HSE06's k-mesh is twice as coarse as the others', and neither it nor the phonons' meshes were tested.", "lab_check": "Our Hall coefficients missed their lab check, which was fixed beforehand for equal paths. In 15 nonmagnetic compounds at room temperature, two of them silicides and none an aluminide, the main method's differed from the measured ones by a median 59%, with one sign wrong, and 5 of 14 elements' signs were wrong too. For equal times the compounds' differed by 57%, with no sign wrong. With the phonons' own scattering they differed by 39%, with no sign wrong, in the 14 that gave a value. Most of the measurements are of films or were read off figures, and three doubtful ones were left out. Other studies of three of our worst misses, which we looked for only afterwards, differ from those used by up to tenfold and lie nearer to ours, so these figures may overstate our errors up to twofold.", "doubts": ["Some of these results are doubtful; see the notes after them."], "with_the_phonons'_scattering": "Its phonons weren't calculated, so its stability is unchecked too.", "Hall_coefficient_at_295_K_for_assumed_scattering_1e-10_m3_C": {"r²SCAN": {"equal_mean_free_paths": {"field along a": 19.4, "field along b": 16.0, "field along c": -23.2, "mean": 4.06}, "equal_relaxation_times": {"field along a": 16.7, "field along b": 11.7, "field along c": -21.7, "mean": 2.24}}, "PBEsol": {"equal_mean_free_paths": {"field along a": 19.8, "field along b": 15.9, "field along c": -23.4, "mean": 4.11}, "equal_relaxation_times": {"field along a": 17.2, "field along b": 11.5, "field along c": -21.2, "mean": 2.51}}, "LAK": {"equal_mean_free_paths": {"field along a": 18.2, "field along b": 15.5, "field along c": -23.0, "mean": 3.58}, "equal_relaxation_times": {"field along a": 15.1, "field along b": 11.6, "field along c": -21.9, "mean": 1.6}}, "HSE06": {"equal_mean_free_paths": {"field along a": 17.5, "field along b": 19.1, "field along c": -30.7, "mean": 1.97}, "equal_relaxation_times": {"field along a": 13.9, "field along b": 16.1, "field along c": -28.4, "mean": 0.528}}, "r²SCAN with spin–orbit coupling": {"equal_mean_free_paths": {"field along a": 31.2, "field along b": 21.3, "field along c": -23.2, "mean": 9.75}, "equal_relaxation_times": {"field along a": 37.3, "field along b": 19.6, "field along c": -13.2, "mean": 14.6}}}, "its_mean_for_equal_paths": {"sign": "All 5 methods with a value have it positive, though they share that assumption.", "range_across_methods_1e-10_m3_C": 7.78, "as_percent_of_their_mean_size": 170.0}, "from_that_mean": {"r²SCAN": {"sign": "as of holes", "Hall_density_1e22_per_cm3": 1.54, "Hall_density_per_atom": 0.188, "Hall_mobility_for_each_nm_of_path_cm2_V_s": 0.732}, "PBEsol": {"sign": "as of holes", "Hall_density_1e22_per_cm3": 1.52, "Hall_density_per_atom": 0.186, "Hall_mobility_for_each_nm_of_path_cm2_V_s": 0.739}, "LAK": {"sign": "as of holes", "Hall_density_1e22_per_cm3": 1.74, "Hall_density_per_atom": 0.214, "Hall_mobility_for_each_nm_of_path_cm2_V_s": 0.648}, "r²SCAN with spin–orbit coupling": {"sign": "as of holes", "Hall_density_1e22_per_cm3": 0.64, "Hall_density_per_atom": 0.0784, "Hall_mobility_for_each_nm_of_path_cm2_V_s": 1.61}}, "by_band_in_r²SCAN_for_equal_paths": {"about": "The bands near the Fermi level, upwards in energy, but for those with next to no part. Two that a screw axis sticks together on a face of the zone count as one.", "bands": [{"percent_of_the_conductivity": 47.3, "part_of_the_mean_Hall_coefficient_1e-10_m3_C": 21.3}, {"percent_of_the_conductivity": 41.1, "part_of_the_mean_Hall_coefficient_1e-10_m3_C": -10.4}, {"percent_of_the_conductivity": 11.7, "part_of_the_mean_Hall_coefficient_1e-10_m3_C": -6.82}]}, "magnetoresistance": {"about": "The rise of the resistivity in a field, in % and to no finer than 0.001, for equal paths. It depends only on the field times the path. A mean is over fields and currents along x, y and z. These values have no lab check.", "transverse_mean": {"r²SCAN": {"100 T nm": 1.4, "1000 T nm": 55.0}, "PBEsol": {"100 T nm": 1.5, "1000 T nm": 57.0}, "LAK": {"100 T nm": 1.3, "1000 T nm": 54.0}, "HSE06": {"100 T nm": 1.5, "1000 T nm": 67.0}, "r²SCAN with spin–orbit coupling": {"100 T nm": 1.1, "1000 T nm": 47.0}}, "longitudinal_mean": {"r²SCAN": {"100 T nm": 0.45, "1000 T nm": 8.0}, "PBEsol": {"100 T nm": 0.46, "1000 T nm": 7.9}, "LAK": {"100 T nm": 0.44, "1000 T nm": 8.1}, "HSE06": {"100 T nm": 0.52, "1000 T nm": 9.1}, "r²SCAN with spin–orbit coupling": {"100 T nm": 0.28, "1000 T nm": 6.0}}, "in_r²SCAN_at_100_T_nm": {"field along x": {"current along x": 0.35, "current along y": 0.89, "current along z": 1.8}, "field along y": {"current along x": 0.68, "current along y": 0.31, "current along z": 1.3}, "field along z": {"current along x": 2.3, "current along y": 1.5, "current along z": 0.69}}}, "Fermi_surface": {"r²SCAN": {"rho_lambda_1e-16_ohm_m2": {"along a": 56.5, "along b": 41.7, "along c": 80.6, "mean": 55.5}, "mean_speed_1e5_m_s": 5.24, "ballistic_conductance_1e15_S_m2": {"(001)": 0.0927, "(100)": 0.124, "(010)": 0.156, "(110)": 0.142, "(101)": 0.129, "(011)": 0.141, "(111)": 0.139}}, "PBEsol": {"rho_lambda_1e-16_ohm_m2": {"along a": 56.0, "along b": 42.3, "along c": 80.0, "mean": 55.6}, "mean_speed_1e5_m_s": 4.91, "ballistic_conductance_1e15_S_m2": {"(001)": 0.0943, "(100)": 0.125, "(010)": 0.155, "(110)": 0.142, "(101)": 0.129, "(011)": 0.14, "(111)": 0.139}}, "LAK": {"rho_lambda_1e-16_ohm_m2": {"along a": 56.9, "along b": 41.2, "along c": 80.2, "mean": 55.2}, "mean_speed_1e5_m_s": 5.41, "ballistic_conductance_1e15_S_m2": {"(001)": 0.092, "(100)": 0.124, "(010)": 0.158, "(110)": 0.141, "(101)": 0.129, "(011)": 0.142, "(111)": 0.139}}, "HSE06": {"rho_lambda_1e-16_ohm_m2": {"along a": 63.7, "along b": 48.9, "along c": 97.3, "mean": 64.6}, "mean_speed_1e5_m_s": 5.95, "ballistic_conductance_1e15_S_m2": {"(001)": 0.0775, "(100)": 0.11, "(010)": 0.133, "(110)": 0.123, "(101)": 0.112, "(011)": 0.12, "(111)": 0.12}}, "r²SCAN with spin–orbit coupling": {"rho_lambda_1e-16_ohm_m2": {"along a": 59.8, "along b": 46.7, "along c": 88.0, "mean": 60.6}, "mean_speed_1e5_m_s": 4.65, "ballistic_conductance_1e15_S_m2": {"(001)": 0.0849, "(100)": 0.114, "(010)": 0.14, "(110)": 0.131, "(101)": 0.12, "(011)": 0.128, "(111)": 0.128}}}, "at_0_K": {"Hall_coefficient_1e-10_m3_C": {"r²SCAN": {"equal_mean_free_paths": {"field along a": 19.4, "field along b": 16.3, "field along c": -23.3, "mean": 4.15}, "equal_relaxation_times": {"field along a": 16.8, "field along b": 12.1, "field along c": -22.1, "mean": 2.29}}, "PBEsol": {"equal_mean_free_paths": {"field along a": 19.8, "field along b": 16.4, "field along c": -23.6, "mean": 4.21}, "equal_relaxation_times": {"field along a": 17.4, "field along b": 12.0, "field along c": -21.7, "mean": 2.58}}, "LAK": {"equal_mean_free_paths": {"field along a": 18.3, "field along b": 15.8, "field along c": -23.1, "mean": 3.66}, "equal_relaxation_times": {"field along a": 15.4, "field along b": 11.9, "field along c": -22.8, "mean": 1.5}}, "HSE06": {"equal_mean_free_paths": {"field along a": 17.8, "field along b": 19.8, "field along c": -30.7, "mean": 2.32}, "equal_relaxation_times": {"field along a": 14.1, "field along b": 16.3, "field along c": -28.5, "mean": 0.614}}, "r²SCAN with spin–orbit coupling": {"equal_mean_free_paths": {"field along a": 31.2, "field along b": 21.4, "field along c": -23.1, "mean": 9.85}, "equal_relaxation_times": {"field along a": 38.2, "field along b": 19.9, "field along c": -13.9, "mean": 14.7}}}, "largest_change_of_a_component_with_finer_meshes_and_sheets_in_r²SCAN": {"equal_mean_free_paths": {"1e-10_m3_C": 0.021, "percent_of_the_largest_component": 0.1}, "equal_relaxation_times": {"1e-10_m3_C": 0.027, "percent_of_the_largest_component": 0.1}}}, "copper_calculated_likewise": {"Hall_coefficient_at_295_K_1e-10_m3_C": {"with_the_phonons'_scattering": {"r²SCAN": -0.399, "PBEsol": -0.389, "RPBE": -0.477}, "equal_mean_free_paths": {"r²SCAN": -0.357, "PBEsol": -0.358, "LAK": -0.35, "HSE06": -0.375}, "equal_relaxation_times": {"r²SCAN": -0.452, "PBEsol": -0.453, "LAK": -0.444, "HSE06": -0.472}}, "transverse_magnetoresistance_at_100_T_nm_percent": {"r²SCAN": 0.027, "PBEsol": 0.027, "LAK": 0.027, "HSE06": 0.028}}, "structure_in_r²SCAN": {"conventional_cell": {"lengths_A": [6.1327, 9.1825, 10.4425], "angles_deg": [90.0, 90.0, 90.0]}, "primitive_vectors_A": [[0.0, 4.5913, 5.2213], [3.0664, 0.0, 5.2213], [3.0664, 4.5913, 0.0]], "fractional_sites": [["Li", 0.625, 0.625, 0.625], ["Li", 0.625, 0.625, 0.125], ["Li", 0.625, 0.125, 0.625], ["Li", 0.125, 0.625, 0.625], ["Ir", 0.1169, 0.1169, 0.3831], ["Ir", 0.3831, 0.3831, 0.1169], ["Ir", 0.1331, 0.1331, 0.8669], ["Ir", 0.8669, 0.8669, 0.1331], ["B", 0.0736, 0.4264, 0.0736], ["B", 0.4264, 0.0736, 0.4264], ["B", 0.1764, 0.8236, 0.1764], ["B", 0.8236, 0.1764, 0.8236]]}, "notes_on_the_results": {"doubts": ["In r²SCAN its bands' parts of the mean Hall coefficient for equal paths nearly cancel, so unequal scattering could change even its sign."]}, "run_times": ["r²SCAN relaxation of the crystal, with a search for lower electronic states, in our DFT code (12 atoms): 321 s on 32 vCPUs (AMD EPYC).", "r²SCAN Fermi sheets at 295 K, with their orbits in a magnetic field, in our DFT code (12 atoms): 315 s on 16 vCPUs (AMD EPYC 9755).", "r²SCAN Fermi sheets at 0 K, with their orbits in a magnetic field, in our DFT code, 2 runs (12 atoms): 55 to 220 s each on 16 vCPUs (Intel Xeon).", "PBEsol Fermi sheets at 295 K, with their orbits in a magnetic field, in our DFT code (12 atoms): 155 s on 16 vCPUs (Intel Xeon).", "PBEsol Fermi sheets at 0 K, with their orbits in a magnetic field, in our DFT code (12 atoms): 27 s on 16 vCPUs (AMD EPYC).", "LAK Fermi sheets at 295 K, with their orbits in a magnetic field, in our DFT code (12 atoms): 146 s on 16 vCPUs (Intel Xeon).", "LAK Fermi sheets at 0 K, with their orbits in a magnetic field, in our DFT code (12 atoms): 70 s on 16 vCPUs (AMD EPYC).", "HSE06 Fermi sheets at 295 K, with their orbits in a magnetic field, in our DFT code (12 atoms): 336 s on 16 vCPUs (Intel Xeon).", "HSE06 Fermi sheets at 0 K, with their orbits in a magnetic field, in our DFT code (12 atoms): 310 s on 16 vCPUs (Intel Xeon).", "r²SCAN with spin–orbit coupling Fermi sheets at 295 K, with their orbits in a magnetic field, in our DFT code (12 atoms): 329 s on 16 vCPUs (Intel Xeon).", "r²SCAN with spin–orbit coupling Fermi sheets at 0 K, with their orbits in a magnetic field, in our DFT code (12 atoms): 163 s on 16 vCPUs (Intel Xeon)."]}